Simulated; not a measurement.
{"material": "amorphous Si₅₀S₅₀", "nominal_atomic_percent": {"S": 50.0, "Si": 50.0}, "how_its_cells_were_made": "A learned potential (a NEP) cooled 6 melts of about 100 atoms (starting temperature 1200 K) at 0.7 K/ps, under 0.3 GPa, and another, PET-MAD, annealed them. VASP, in r²SCAN+rVV10 without spin, then relaxed each glass's atoms and volume at 0 K. The melts were cooled under a load, which was chosen to bring six trial glasses near their measured densities. So fast a quench leaves more disorder than a real glass has, and the composition may really crystallise or unmix.", "cell": "Number 6 of 6. One cell's values scatter about the glass's.", "atoms_in_the_cell": {"S": 50, "Si": 50}, "structure": {"method": "A learned potential's quench, last relaxed in r²SCAN+rVV10 by our DFT code.", "cubic_cell_side_angstrom": 13.559, "positions_angstrom": {"S": [[12.13, 11.21, 5.82], [3.59, 1.38, 7.67], [5.89, 4.04, 3.75], [0.27, 10.94, 2.77], [4.27, 12.3, 10.53], [9.09, 6.33, 3.61], [8.72, 3.81, 5.56], [9.21, 10.04, 8.37], [6.78, 10.27, 1.73], [11.38, 8.45, 13.08], [8.74, 12.88, 1.18], [1.6, 3.73, 6.17], [1.01, 5.81, 1.85], [11.63, 6.19, 10.22], [7.62, 1.48, 11.61], [5.86, 7.05, 2.21], [11.51, 13.43, 3.11], [1.61, 6.06, 11.73], [3.02, 9.44, 7.25], [2.2, 9.43, 10.53], [8.36, 6.66, 0.29], [9.08, 3.82, 9.6], [5.48, 3.23, 0.04], [4.72, 7.78, 12.54], [2.1, 12.11, 5.51], [1.44, 12.15, 12.61], [12.01, 2.38, 5.87], [12.23, 5.87, 5.92], [7.16, 0.85, 3.92], [6.31, 3.7, 7.72], [11.72, 11.66, 13.47], [5.68, 13.45, 0.6], [9.17, 3.02, 2.23], [13.25, 8.84, 7.93], [2.97, 9.09, 1.59], [8.18, 7.25, 10.21], [11.6, 5.16, 0.64], [1.05, 12.02, 8.98], [6.83, 0.29, 7.38], [4.69, 5.95, 9.73], [1.7, 3.22, 9.7], [6.22, 8.32, 7.34], [8.96, 12.07, 5.58], [3.26, 12.14, 2.24], [13.08, 2.38, 1.09], [5.49, 11.55, 5.04], [9.36, 6.88, 7.03], [8.87, 10.49, 11.52], [4.0, 5.92, 6.49], [12.32, 1.48, 11.59]], "Si": [[8.57, 10.04, 5.02], [3.05, 5.36, 1.32], [12.76, 7.41, 4.53], [0.32, 2.65, 4.8], [9.53, 8.91, 10.18], [5.84, 6.83, 5.8], [9.91, 4.25, 3.8], [10.81, 13.24, 1.05], [8.83, 10.76, 1.55], [3.81, 4.14, 3.16], [3.81, 6.06, 11.67], [13.31, 9.4, 5.84], [3.64, 2.33, 9.58], [5.22, 8.11, 3.96], [3.67, 4.18, 12.96], [2.01, 9.98, 5.42], [2.66, 5.13, 4.96], [0.46, 2.15, 12.74], [3.7, 0.46, 1.32], [8.69, 4.95, 12.55], [12.13, 4.15, 4.6], [2.27, 0.56, 12.92], [2.9, 8.57, 3.7], [4.12, 7.4, 1.0], [11.96, 11.41, 3.69], [5.5, 1.89, 6.88], [10.42, 6.93, 0.78], [3.46, 1.84, 3.22], [2.25, 11.57, 10.71], [5.47, 2.04, 4.5], [11.37, 1.74, 13.5], [1.58, 12.6, 3.51], [11.82, 8.34, 10.63], [10.15, 9.92, 3.3], [5.72, 1.32, 12.6], [1.24, 1.28, 3.2], [5.43, 3.92, 9.68], [10.07, 3.66, 0.35], [7.43, 3.58, 11.02], [8.12, 5.86, 5.66], [1.69, 3.88, 11.74], [8.3, 8.73, 6.98], [6.52, 10.07, 3.88], [1.43, 9.94, 8.6], [3.91, 0.73, 11.25], [9.61, 5.67, 10.58], [1.38, 6.73, 3.78], [7.05, 12.96, 5.46], [10.09, 10.26, 13.22], [10.81, 7.69, 3.02]]}}, "density": {"method": "The volume that VASP's r²SCAN+rVV10 gave after the learned potential's quench.", "known_error": "It was about 4% under the measured density in 32 chalcogenide glasses and films.", "g_per_cm3": 2.0}, "thermal_conductivity": {"method": "Calculated by the harmonic theory of Allen and Feldman, in r²SCAN+rVV10 without spin, by our plane-wave PAW DFT code. That relaxed the cell's atoms again at its volume, to 0.003 eV/Å, and found its force constants by perturbation theory, at 300 eV and Γ. They were interpolated to 4×4×4 wavevectors, with the long-ranged forces of the Born charges. A mode's diffusivity sums its couplings to the others by the heat flux, and we gave that sum's delta function a Gaussian's standard deviation of 0.85 meV, which is four spacings of the lower half of the modes. The modes have Bose–Einstein statistics, and the structure is frozen at every temperature. Anharmonicity, the long free paths of sound waves, any electrons' heat and a film's interfaces are left out.", "known_error": "It usually reads low, and it failed its check on changes. For about 35 chalcogenide glasses and films at room temperature, it gave a median of about 0.75 of the measured value, and 0.6 to 1.15 for eight in ten. Most bulk selenides read about 0.7, as did Ge₂Sb₂Te₅, the best-measured film, while one laboratory's films and two Te-rich glasses mostly read high. It followed the changes among bulk Ge–Ga–Se glasses, but among like tellurides it did worse than assuming none. Other temperatures are unchecked, and many such glasses soften or crystallise below 600 K.", "at_300_k_w_per_m_k": 0.337, "along_x_y_and_z_at_300_k_w_per_m_k": [0.33, 0.352, 0.331], "by_temperature_w_per_m_k": {"100 K": 0.231, "150 K": 0.279, "200 K": 0.308, "250 K": 0.326, "300 K": 0.337, "400 K": 0.351, "500 K": 0.358, "600 K": 0.362}}, "dielectric_response": {"method": "Perturbation theory in r²SCAN+rVV10 by our DFT code, on one shifted k-point, with the ions' part from the harmonic modes at Γ. One soft mode can dominate that part in a cell.", "known_error": "These weren't checked against measurements, and defect levels in a quenched cell's gap can inflate them. In 99 chalcogenide cells the electronic constant was a median 6% above that of a method in VASP, and the static one 9%.", "electronic_dielectric_constant": 5.47, "static_dielectric_constant": 7.32, "mean_born_charges_e": {"S": -1.44, "Si": 1.44}}, "run_times": ["r²SCAN+rVV10 relaxation, perturbation theory with a field and Allen–Feldman sums in our DFT code (100 atoms): 287 s on 16 vCPUs (AMD EPYC)."]}